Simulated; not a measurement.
{"formula": "K3NaOs2O8", "space_group": "P-3m1", "property": "electric field gradients and quadrupole couplings", "method": {"name": "r²SCAN", "program": "dft", "known_error": "These runs use the DFT code's usual PAW data, as the ground state did."}, "notes": ["The gradients are for atoms at rest. Vzz is the tensor's principal value of largest size. A coupling is the size of eQVzz/h, for the isotope's tabulated quadrupole moment Q (Stone, IAEA, INDC(NDS)-0833, 2021). A site's number counts its element's sites in the structure's order.", "Spin–orbit coupling is left out, which can move the gradients at and beside Os. In our tests it moved some heavy elements' by next to nothing, and Bi's in Bi₂Se₃ by over half.", "We haven't compared a gradient at Os with measurement, so the known error doesn't cover it.", "The gradients are those of the magnetic state, whose order, uneven filling of the orbitals or slight distortion can give a site a gradient or an asymmetry that the structure's symmetry forbids. Where it makes a site's atoms differ, the largest is given. An NQR line leaves out the hyperfine field of that order, which would split it.", "The gradient at Os depends on how its open d shell is filled, which spin–orbit coupling, left out here, can change. In our tests on four salts of Fe with nearly degenerate d orbitals, the splittings were mostly 1.6 to 3 times too large.", "The remaining notes are on the crystal's structure and ground state.", "With spin–orbit coupling a gap in r²SCAN is usually too narrow, so it needn't be nearer the real one than the gap without.", "The magnetic orders were compared without spin–orbit coupling, which is strong on Os, and can change which is lowest.", "r²SCAN can choose the wrong magnetic order, or give one to a crystal that really has none."], "caution": "The crystal's structure or ground state is in some doubt; see the notes after the results.", "structure": {"cell": {"a": 5.94, "c": 7.673}, "sites": [["K", "1a", 0, 0, 0], ["K", "2d", "1/3", "2/3", 0.3568], ["Na", "1b", 0, 0, 0.5], ["Os", "2d", "1/3", "2/3", 0.7953], ["O", "2d", "1/3", "2/3", 0.0256], ["O", "6i", 0.1744, 0.8256, 0.6973]], "relaxed_in": "r²SCAN", "starting_structure": "a calculated one, made by putting other elements into a structure from the Materials Project or the Crystallography Open Database and relaxing it with the learned potential PET-OMat"}, "values": {"sites": {"K1": {"Vzz_1e21_V_per_m2": -2.7, "asymmetry": 0.0, "isotope": "39K", "quadrupole_coupling_size_MHz": 3.93, "highest_NQR_line_MHz": 1.97}, "K2": {"Vzz_1e21_V_per_m2": -0.87, "asymmetry": 0.05, "isotope": "39K", "quadrupole_coupling_size_MHz": 1.27, "highest_NQR_line_MHz": 0.637}, "Na": {"Vzz_1e21_V_per_m2": -0.6, "asymmetry": 0.0, "isotope": "23Na", "quadrupole_coupling_size_MHz": 1.51, "highest_NQR_line_MHz": 0.755}, "Os": {"Vzz_1e21_V_per_m2": -4.72, "asymmetry": 0.01, "Vzz_axis": "along c (towards a neighbouring O)", "isotope": "189Os", "quadrupole_coupling_size_MHz": 98.1, "highest_NQR_line_MHz": 49.0}, "O1": {"Vzz_1e21_V_per_m2": 6.01, "asymmetry": 0.0, "isotope": "17O", "quadrupole_coupling_size_MHz": 3.72, "highest_NQR_line_MHz": 1.12}, "O2": {"Vzz_1e21_V_per_m2": 8.76, "asymmetry": 0.22, "isotope": "17O", "quadrupole_coupling_size_MHz": 5.42, "highest_NQR_line_MHz": 1.61}}}, "ground_state": {"method": "r²SCAN", "program": "dft", "energy_above_hull_meV_per_atom": 62, "magnetic_order": "antiferromagnetic"}, "notes_on_the_results": {"notes": ["By Löwdin's projections in the DFT code, Os's d orbitals hold 5.73 electrons, and dxy + dx²−y² − (dxz + dyz)/2 − dz² is +0.23, with z along the axis of Vzz. These counts move charge from anions to cations, so they compare only between sites with like neighbours, and to about 0.03 electron. A positive imbalance makes Vzz more positive, but uneven p orbitals, which aren't counted, often outweigh it.", "The remaining notes are on the crystal's structure and ground state.", "Without a U, the gap in r²SCAN of a compound with moments on an open d shell can be several times too narrow."]}, "run_times": {"this_property": ["r²SCAN single point with electric field gradients (28 atoms, 144 k-points, spin-polarised): 78 s on 16 vCPUs (Intel Xeon).", "r²SCAN single point (28 atoms, 144 k-points, spin-polarised): 21 s on 16 vCPUs (AMD EPYC).", "Together these used 26 vCPU-minutes."]}}